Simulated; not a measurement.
{"formula": "RbY(SO4)2", "space_group": "P-3", "property": "refractive index and optical absorption", "method": {"name": "r²SCAN by independent particles, moved to HSE06's gap, without excitons, local fields, phonons or spin–orbit coupling", "program": "dft", "known_error": "In our tests on 54 crystals with direct gaps over 1.2 eV, it missed the refractive index measured below the gap by 3% on average, while Abbe numbers were about a quarter too high, and absorption near the edge was often only half the measured."}, "notes": ["The onsets share the error of HSE06's gap. In our tests on 19 crystals other than halides to which it gave over 6 eV, HSE06 missed the measured gap, mostly an edge of absorption, by 0.65 eV on average, and was usually too narrow.", "The remaining notes are on the crystal's structure and ground state.", "The gap in r²SCAN is typically 20 to 30% too narrow, by our tests."], "caution": "The crystal's structure or ground state is in some doubt; see the notes after the results.", "values": {"refractive_index_at_long_wavelengths": 1.55, "electronic_permittivity": 2.4, "refractive_index_at_589_nm": 1.56, "refractive_index_at_589_nm_by_polarisation": {"across c": 1.56, "along c": 1.57}, "birefringence_at_long_wavelengths": 0.018, "birefringence_at_589_nm": 0.018, "abbe_number": 72, "onset_of_direct_absorption_at_1_per_μm_eV": 7.68, "onset_above_band_gap_eV": 0.05, "onset_of_direct_absorption_at_10_per_μm_eV": 7.76, "direct_absorption_at_589_nm_per_μm": 0, "efficiency_of_an_ideal_solar_cell_0.5_μm_thick_by_direct_absorption_percent": 0.0}, "structure": {"cell": {"a": 5.239, "c": 8.319}, "sites": [["Rb", "1a", 0, 0, 0], ["Y", "1b", 0, 0, 0.5], ["S", "2d", "1/3", "2/3", 0.2708], ["O", "2d", "1/3", "2/3", 0.0969], ["O", "6g", 0.1035, 0.376, 0.3345]], "relaxed_in": "r²SCAN", "starting_structure": "a calculated one from the Alexandria database"}, "ground_state": {"method": "r²SCAN", "program": "dft", "energy_above_hull_meV_per_atom": 21, "magnetic_order": "none"}, "notes_on_the_results": {"notes": ["Every transition is moved up by 1.15 eV, which makes the least direct gap 7.63 eV, as in HSE06. That is also its band gap.", "The transition across r²SCAN's least direct gap, at Γ, is weak: its Kane energy 2|p|²/m is 0.69 eV, as a mean over polarisations (1.0 across c and 0.00 along c). That is summed over the 2 transitions within about 0.03 eV of the lowest. The first transition at that point whose mean Kane energy is 1 eV or more lies 0.23 eV higher.", "The polarisations' onsets lie close together: their spread, from where one reaches 1 per μm to where all do, is 0.03 eV.", "Up to 15 eV, the mean ε₂, smoothed by 0.1 eV, has peaks of 1.8 at 8.4 eV, 2.9 at 10.5 eV, 3.4 at 11.9 eV and 2.0 at 14.0 eV.", "The remaining notes are on the crystal's structure and ground state.", "The crystal lies 21 meV per atom above another structure of this formula, one built by analogy with a form of RbEuS₂O₈, in space group C2/c."]}, "run_times": {"this_property": ["HSE06 single point with band energies (12 atoms, 24 k-points, bands at 2 k-points): 12 s on 16 vCPUs (Intel Xeon).", "r²SCAN single point with independent-particle optics (12 atoms, 81 k-points, 89 bands, k·p interpolation between the k-points): 36 s on 4 vCPUs (Intel Xeon).", "r²SCAN single point with independent-particle optics (12 atoms, 81 k-points, 1 k-point for the optics, 33 empty bands): 20 s on 4 vCPUs (Intel Xeon).", "Together these used 6.9 vCPU-minutes."]}}